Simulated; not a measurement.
{"formula": "Sc6AgAu5", "space_group": "Cmmm", "property": "orbital make-up of the electronic states", "method": {"name": "r²SCAN, with Löwdin's projections of the states", "program": "our DFT code", "known_error": "In our tests on 61 crystals, our DFT code and VASP agreed within 0.05 eV on a centre and 1 point on a share nine times in ten, but another choice of orbitals often changes a share by 10 to 60% of itself, and typically moves a centre by 0.1 eV, or by 0.3 for an early metal's d and 0.7 for a metal's p."}, "notes": ["Our DFT code projects the states on free atoms' orbitals, made orthogonal by Löwdin's method, and our own script averages over energy, so counts and shares are approximate.", "A shell's centre is the mean energy of the middle 80% of its filled states, over all its element's atoms, and its marks are the means around their 10% and 90% points. Its count includes its share of the bonds, so a formally empty shell has one too.", "Energies are from the Fermi level, and states are counted down to −12 eV, or −17 for Sc 3d. A shell may have gaps between its marks, so its centre is a mean and needn't be a level. Weight in a distant band can pull a mark far out, and the centre too.", "Densities of states are of both spins, and are converged to about 5%, except beside narrow peaks and in dips. Those at the Fermi level are averaged over about 0.1 eV, so beside a steep edge they take in its tail.", "The rest of the states lies in shells that aren't named, such as most elements' outer s, or in no orbital, as between the atoms. Most metals' empty p shells aren't projected on, so their neighbours' counts and shares take in part of that weight.", "The d shell of Sc is wide enough to take in part of the neighbours' states, so its weight in the filled states and at the Fermi level can be too high.", "These states are calculated without spin–orbit coupling, which would split Au 5d."], "values": {"filled_shells": {"Sc 3d": {"electrons_per_atom": 1.9, "centre_eV": -2.34, "lower_mark_eV": -5.8, "upper_mark_eV": -0.3}, "Ag 4d": {"electrons_per_atom": 9.7, "centre_eV": -5.34, "lower_mark_eV": -6.0, "upper_mark_eV": -4.3}, "Au 5d": {"electrons_per_atom": 9.6, "centre_eV": -5.23, "lower_mark_eV": -6.0, "upper_mark_eV": -4.2}}, "states_at_the_fermi_level_per_eV_per_atom": 0.62, "mean_states_per_eV_per_atom_in_ranges_from_the_fermi_level": {"−1.5 to 0 eV": 0.57, "−0.3 to 0 eV": 0.59, "0 to 0.3 eV": 0.68, "0 to 1.5 eV": 1.12}, "shares_at_the_fermi_level_percent": {"Sc 3d": 64, "Au 5d": 6, "Ag 4d": 1, "the rest": 29}, "states_at_the_fermi_level_per_eV_per_atom_of_its_element": {"Sc 3d": 0.79, "Ag 4d": 0.075, "Au 5d": 0.086}}, "structure": {"cell": {"a": 4.77, "b": 14.442, "c": 6.783}, "sites": [["Sc", "4k", 0, 0, 0.2577], ["Sc", "8n", 0, 0.3316, 0.248], ["Ag", "2b", 0.5, 0, 0], ["Au", "2c", 0.5, 0, 0.5], ["Au", "4i", 0, 0.1531, 0], ["Au", "4j", 0, 0.1717, 0.5]], "relaxed_in": "r²SCAN", "starting_structure": "a calculated one from the Alexandria database"}, "ground_state": {"method": "r²SCAN", "program": "our DFT code", "energy_above_hull_meV_per_atom": 3, "magnetic_order": "none"}, "notes_on_the_results": {"notes": ["Within 1.5 eV of the Fermi level the density of states, per eV and atom and averaged over about 0.1 eV, is highest (1.72) at +0.70 eV. It stays above half of that from +0.28 to +0.88 eV. Within 1.5 eV of the Fermi level it is lowest (0.29) at the lower end of that range."]}, "run_times": {"this_property": ["Our DFT code, r²SCAN single point with density of states (12 atoms, 384 k-points, 2,250-point k-mesh for the density of states): 56 s on 16 vCPUs (AMD EPYC)."]}}